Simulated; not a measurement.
{"formula": "TaNiPd2", "space_group": "I4/mmm", "property": "orbital make-up of the electronic states", "method": {"name": "r²SCAN, with Löwdin's projections of the states", "program": "our DFT code", "known_error": "In our tests on 61 crystals, our DFT code and VASP agreed within 0.05 eV on a centre and 1 point on a share nine times in ten, but another choice of orbitals often changes a share by 10 to 60% of itself, and typically moves a centre by 0.1 eV, or by 0.3 for an early metal's d and 0.7 for a metal's p."}, "notes": ["Our DFT code projects the states on free atoms' orbitals, made orthogonal by Löwdin's method, and our own script averages over energy, so counts and shares are approximate.", "A shell's centre is the mean energy of the middle 80% of its filled states, over all its element's atoms, and its marks are the means around their 10% and 90% points. Its count includes its share of the bonds, so a formally empty shell has one too.", "Energies are from the Fermi level, and states are counted down to −12 eV, or −17 for Ta 5d. A shell may have gaps between its marks, so its centre is a mean and needn't be a level. Weight in a distant band can pull a mark far out, and the centre too.", "Densities of states are of both spins, and are converged to about 5%, except beside narrow peaks and in dips. Those at the Fermi level are averaged over about 0.1 eV, so beside a steep edge they take in its tail.", "The rest of the states lies in shells that aren't named, such as most elements' outer s, or in no orbital, as between the atoms. Most metals' empty p shells aren't projected on, so their neighbours' counts and shares take in part of that weight.", "These states are calculated without spin–orbit coupling, which would split Ta 5d."], "values": {"filled_shells": {"Ta 5d": {"electrons_per_atom": 3.8, "centre_eV": -3.2, "lower_mark_eV": -5.6, "upper_mark_eV": -0.8}, "Ni 3d": {"electrons_per_atom": 8.9, "centre_eV": -1.71, "lower_mark_eV": -3.6, "upper_mark_eV": -0.7}, "Pd 4d": {"electrons_per_atom": 9.2, "centre_eV": -3.88, "lower_mark_eV": -5.6, "upper_mark_eV": -1.7}}, "states_at_the_fermi_level_per_eV_per_atom": 0.37, "mean_states_per_eV_per_atom_in_ranges_from_the_fermi_level": {"−1.5 to 0 eV": 1.12, "−0.3 to 0 eV": 0.41, "0 to 0.3 eV": 0.35, "0 to 1.5 eV": 0.56}, "shares_at_the_fermi_level_percent": {"Ta 5d": 36, "Ni 3d": 29, "Pd 4d": 13, "the rest": 23}, "states_at_the_fermi_level_per_eV_per_atom_of_its_element": {"Ta 5d": 0.54, "Ni 3d": 0.43, "Pd 4d": 0.094}}, "structure": {"cell": {"a": 3.794, "c": 7.888}, "sites": [["Ta", "2a", 0, 0, 0], ["Ni", "2b", 0, 0, 0.5], ["Pd", "4d", 0, 0.5, 0.25]], "relaxed_in": "r²SCAN", "starting_structure": "a calculated one from the Open Quantum Materials Database"}, "ground_state": {"method": "r²SCAN", "program": "our DFT code", "energy_above_hull_meV_per_atom": 42, "magnetic_order": "none"}, "notes_on_the_results": {"notes": ["Within 1.5 eV of the Fermi level the density of states, per eV and atom and averaged over about 0.1 eV, is highest (2.03) at −0.80 eV. Within 1.5 eV of the Fermi level it is lowest (0.35) at +0.15 eV."]}, "run_times": {"this_property": ["Our DFT code, r²SCAN single point with density of states (4 atoms, 10×10×10 k-mesh, 19×19×19 k-mesh for the density of states): 20 s on 4 vCPUs (AMD EPYC)."]}}